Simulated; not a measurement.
{"formula": "Fe3(SO4)4·2H2O", "space_group": "P2_1/c", "property": "magnetic ordering temperature, exchange couplings and magnons", "method": {"name": "r²SCAN+U (U = 2.5 eV on Fe) fit to collinear orders' energies, with a classical Monte Carlo", "program": "The DFT code and UppASD 6.0.2", "known_error": "On oxides and fluorides with a U it was mostly too low, and came within a quarter of the measured ordering temperature for 7 of 9 in our first test but only 1 of 11 in a second, where it gave 0.1 to 2 times the measured one, and it was far too high for a ferromagnetic iodide."}, "notes": ["These values belong to the calculated collinear order, which may well not be the real one, and another order would have others.", "The couplings are from the energies of collinear orders, with the relaxed crystal held. 23 runs were made, in cells of up to 116 atoms. The k-meshes have 18 to 36 points.", "The model leaves out anisotropy, which can hold a collinear order against a small gain.", "The Curie–Weiss temperature is much rougher than an ordering temperature, and can have the wrong sign where couplings compete.", "A coupling's neighbours are the number of such pairs that an atom of its first site has, on average.", "With a U the couplings and magnons may still be too strong. Classical spins order too low, which can hide that in the temperature.", "An element's sites are numbered as they come in the structure.", "The remaining notes are on the crystal's structure and ground state.", "In our tests on oxides, the gap in r²SCAN with a U missed measured ones by 0.5 eV on average, and was about as often too wide as too narrow.", "r²SCAN+U can choose the wrong magnetic order, or give one to a crystal that really has none."], "caution": "Some of these results are doubtful; see the notes after them.", "values": {"neel_temperature_K": null, "mean_field_temperature_K": null, "curie_weiss_temperature_K": -55, "model_keeps_the_order": false, "magnon_bandwidth_meV": null, "mean_spins_with_what_they_induce_μB": {"Fe1": 4.0, "Fe2": 5.0}, "chief_couplings": [{"pair": "Fe1–Fe2", "distance_Å": 4.8, "neighbours": 2, "spins": "opposed", "J_meV": 0.8}, {"pair": "Fe1–Fe2", "distance_Å": 5.07, "neighbours": 2, "spins": "parallel", "J_meV": -0.36}, {"pair": "Fe1–Fe2", "distance_Å": 5.13, "neighbours": 2, "spins": "parallel", "J_meV": 0.5}, {"pair": "Fe1–Fe2", "distance_Å": 5.84, "neighbours": 2, "spins": "parallel", "J_meV": -0.49}, {"pair": "Fe1–Fe2", "distance_Å": 6.27, "neighbours": 2, "spins": "opposed", "J_meV": -0.03}, {"pair": "Fe1–Fe2", "distance_Å": 6.45, "neighbours": 2, "spins": "opposed", "J_meV": -3.67}, {"pair": "Fe2–Fe2", "distance_Å": 5.1, "neighbours": 1, "spins": "opposed", "J_meV": -2.5}, {"pair": "Fe2–Fe2", "distance_Å": 5.14, "neighbours": 2, "spins": "opposed", "J_meV": -2.86}, {"pair": "Fe2–Fe2", "distance_Å": 5.14, "neighbours": 1, "spins": "parallel", "J_meV": -1.38}, {"pair": "Fe2–Fe2", "distance_Å": 5.56, "neighbours": 2, "spins": "parallel", "J_meV": -0.46}, {"pair": "Fe2–Fe2", "distance_Å": 5.77, "neighbours": 2, "spins": "opposed", "J_meV": -1.48}, {"pair": "Fe2–Fe2", "distance_Å": 8.09, "neighbours": 2, "spins": "opposed", "J_meV": -0.01}]}, "structure": {"cell": {"a": 5.143, "b": 14.312, "c": 9.655, "beta": 118.98}, "sites": [["Fe", "2a", 0, 0, 0], ["Fe", "4e", 0.2787, 0.154, 0.5265], ["H", "4e", 0.1144, 0.6722, 0.4364], ["H", "4e", 0.36, 0.6059, 0.4389], ["S", "4e", 0.0154, 0.6708, 0.7309], ["S", "4e", 0.4017, 0.5674, 0.1789], ["O", "4e", 0.0151, 0.0707, 0.7992], ["O", "4e", 0.0931, 0.1987, 0.6574], ["O", "4e", 0.1083, 0.6041, 0.1432], ["O", "4e", 0.1585, 0.2211, 0.9208], ["O", "4e", 0.2244, 0.6151, 0.4818], ["O", "4e", 0.3299, 0.7025, 0.8023], ["O", "4e", 0.3736, 0.0263, 0.6107], ["O", "4e", 0.4182, 0.0637, 0.1475], ["O", "4e", 0.4596, 0.131, 0.3864]], "relaxed_in": "r²SCAN+U (U = 2.5 eV on Fe)", "starting_structure": "a measured one from the Crystallography Open Database"}, "ground_state": {"method": "r²SCAN+U", "program": "dft", "energy_above_hull_meV_per_atom": 4, "magnetic_order": "antiferromagnetic"}, "notes_on_the_results": {"notes": ["They are fitted to E = −Σ J e·e over pairs of unit vectors, so a positive J favours parallel spins. There are 16 couplings, out to 8.5 Å, which take in those of longer bonds. Of the couplings, 4 are too small to tell from none, and taken as none. The fit has no separate term for 3 bonds within that reach, the shortest at 7.92 Å, so their couplings are either missing or taken in by others. The fit misses the energies by 0.01 meV per spin, where those energies span 11 meV per spin.", "All of one atom's couplings add up to: Fe1 +5.11, Fe2 +11.4 meV. In such a sum each counts as positive where it favours this order. In the model, parallel spins lie 11 meV per spin above this order, with the structure held.", "Cooled in UppASD, the model ends in a spiral or canted state, 0.79 meV per spin below this order. That gain is 14.4% of the cooled state's energy. In that state the Fe1–Fe2 pairs at 4.80 Å that are opposed in this order have a mean cosine of +0.37, and the Fe2–Fe2 pairs at 5.14 Å that are opposed in this order have a mean cosine of −0.67.", "In a classical Monte Carlo (UppASD) the cooled state orders at 22 K, against 42 K in mean field. Since that state isn't the collinear order that was calculated, neither of its temperatures is given as a value.", "With the same couplings, quantum spins that all had one S would have mean-field and Curie–Weiss temperatures (S + 1)/S times as large as these classical ones. But the model's moments differ in size, and if the real spins do too, no such factor holds."]}, "run_times": {"this_property": ["r²SCAN+U single point, 23 runs (spin-polarised): from 40 s (58 atoms, 36 k-points) to 4.2 min (116 atoms, 18 k-points) on 16 vCPUs (AMD EPYC), summing to 42 min.", "UppASD, classical Heisenberg Monte Carlo temperature scan with the model's ground state (12 spins and 88 couplings per cell, supercells of some thousands of spins): 49 s on 16 vCPUs (Intel Xeon).", "Together these used 11 vCPU-hours."]}}